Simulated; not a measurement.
{"formula": "Tl2AgTaS4", "space_group": "P2_1/c", "property": "Bader charges", "method": {"name": "r²SCAN+rVV10, with Bader's analysis of the density", "program": "our DFT code", "known_error": "In our tests on over 100 crystals, our DFT code's and VASP's mean charges of an element differed by 0.01 e in the median, and by about 0.3 e at most, in perchlorates, where our DFT code's match a calculation with all the electrons."}, "notes": ["A Bader charge is not an oxidation state: in a salt it's usually smaller, and in an alloy it also counts how the atoms share the space.", "Our own script averages the atoms' charges, and gives any maximum of the density on a bond between two like atoms of a non-metal or metalloid to those atoms.", "The values leave out spin–orbit coupling.", "The remaining notes are on the crystal's structure and ground state.", "r²SCAN+rVV10 puts Cu's and Ag's filled d levels too high, so such a compound's gap is typically 0.6 to 1.1 eV too narrow, and can close."], "values": {"mean_charges_e": {"Tl": 0.65, "Ag": 0.41, "Ta": 2.04, "S": -0.94}, "mean_basin_volumes_Å3": {"Tl": 29.4, "Ag": 21.4, "Ta": 14.2, "S": 28.3}}, "structure": {"cell": {"a": 7.923, "b": 10.413, "c": 12.715, "beta": 127.73}, "sites": [["Tl", "4e", 0.0979, 0.2261, 0.4916], ["Tl", "4e", 0.1577, 0.5037, 0.7705], ["Ag", "4e", 0.4033, 0.51, 0.2819], ["Ta", "4e", 0.4274, 0.7263, 0.5452], ["S", "4e", 0.2169, 0.5691, 0.5332], ["S", "4e", 0.2189, 0.191, 0.7817], ["S", "4e", 0.3122, 0.5778, 0.06], ["S", "4e", 0.385, 0.7363, 0.3521]], "relaxed_in": "r²SCAN+rVV10", "starting_structure": "a measured one from the Crystallography Open Database"}, "ground_state": {"method": "r²SCAN+rVV10", "program": "our DFT code", "energy_above_hull_meV_per_atom": 0, "magnetic_order": "none"}, "run_times": {"this_property": ["Our DFT code, r²SCAN+rVV10 single point with Bader charges (32 atoms, 54 k-points): 44 s on 16 vCPUs (AMD EPYC)."]}}